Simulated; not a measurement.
{"material": "amorphous SiO₂/largely crystalline HfO₂ with an oxide layer of 75% Ba and 25% Pb", "family": "dipole layers between amorphous silica and largely crystalline hafnia", "design": {"dopant": "Pb", "codopant": "Ba", "share": 75}, "added_cations_1e14_per_cm2": {"Ba": 5.44, "Pb": 1.81}, "method": "Learned potentials made this structure. NEP89 quenched the two films, and PET-MAD relaxed them, and then, with every mass set to 25 u, melted the middle of the stack at 5000 K, held it at 3200 K for 4.5 ps, cooled it to 1400 K in 9 ps and then to 100 K, and relaxed it. r²SCAN at 500 eV (PAW, Γ point, dipole correction) then relaxed it for up to 12 steps, towards 0.12 eV/Å. Atoms tagged 0 stayed where the potentials put them, and those tagged 2 moved as one body. The undoped stacks' and crystalline oxides' values were calculated beforehand in the DFT code, with the same PAW files. A threshold shift is the vacuum step of a blank, which is the same stack with a layer of HfO₂, less this stack's.", "check_against_measurements": "This method missed its check: for six elements, differences between mean shifts were 0.32 V off, where 0.25 was allowed and predicting no change gives 0.44. That supports a large change's direction, and not its size. The other quantities are unchecked. No measured shift was compared for Ba. No measured shift was compared for Pb.", "limits": "There is no silicon channel, gate metal or fixed charge, and the layer was put at the interface by hand. The potentials have no explicit long-range electrostatics. PET-MAD's energies favour large dipoles more than r²SCAN's do, so it probably exaggerates differences between layers. The slab's free faces can set its gap. The melt's height is fixed by an assumed volume for each oxide, which the added thickness mostly repeats.", "note": "This is one small glass. Its step scatters from glass to glass by 0.6 to 1.2 V, depending on the layer, so only the mean of many is a prediction. A state's shares are as the DFT code divides it among the atoms, and another division would give other shares.", "zero_of_the_shifts": "The blank only adds HfO₂ to HfO₂, which should shift nothing, yet its vacuum step lies 0.26 ± 0.05 V from that of the stack with no layer, for an unknown cause. So the zero of these shifts is unsure by about that much, and those from the blank were mostly more negative than the measured ones.", "threshold_shift_of_all_cells_V": {"mean": -1.368, "standard_error": 0.085, "cells": 128, "mean_from_the_stack_with_no_layer": -1.103}, "r2SCAN": {"vacuum_step_hafnia_less_silica_eV": 0.686, "slab_gap_eV": 3.059, "highest_filled_state_shares": {"O": 0.93, "Si": 0.01, "Hf": 0.02, "Ba": 0.01, "Pb": 0.03}, "lowest_empty_state_shares": {"O": 0.7, "Si": 0.25, "Hf": 0.0, "Ba": 0.04, "Pb": 0.01}, "threshold_shift_V": -2.256, "largest_force_left_eV_per_angstrom": 0.066, "dopants": {"Ba": {"effective_coordination_number": 5.68, "oxygen_bond_angstrom": 2.725, "share_of_its_oxygens_on_Si": 0.63, "share_of_its_oxygens_on_Hf": 0.41}, "Pb": {"effective_coordination_number": 2.8, "oxygen_bond_angstrom": 2.215, "share_of_its_oxygens_on_Si": 0.5, "share_of_its_oxygens_on_Hf": 0.5}}, "Si_O_Si_bridges": 43, "oxygens_on_one_Si": 10, "O_O_bonds": 0}, "structure_from_the_learned_potentials": {"cell_angstrom": [10.5, 10.5, 30.0], "elements": "O Si Si O O Si Si O O Si O O O O O O Si Si O O O O O Si O O O O O Si O O Si Si Si O O O O O Si O Si O O Si O Si O O O O O O Si Si Si O Si O Si O O O O O Si Si Si O O O O O O O Hf O O Hf Hf O Hf O Hf O O Hf O O O Hf O O Hf O Hf O O Hf O O O O Hf O O O Hf Hf O O O Hf O Hf O Hf O O O Hf O Hf O Hf O O O Hf O O Hf O O Hf O Hf O O O Hf O O O O Ba O Ba O Ba Ba Pb O O O Ba Pb Ba O", "tags": "0111011010010010000011001111000001011000110100110100011000110100110110001221211212112121121222211112112222122112222121112112211212111221221121221111111111111111", "positions_angstrom": [[3.617, 1.126, 7.524], [1.664, 1.088, 10.837], [9.604, 1.546, 12.061], [8.94, 1.416, 10.519], [2.63, 7.328, 5.697], [6.306, 6.384, 12.7], [3.49, 9.37, 12.235], [6.095, 4.151, 5.934], [6.108, 7.798, 13.549], [1.507, 3.139, 6.32], [9.418, 0.23, 6.151], [1.322, 7.887, 9.895], [2.141, 4.634, 6.081], [0.182, 6.115, 6.143], [6.181, 3.026, 10.303], [10.441, 2.784, 5.988], [6.279, 2.517, 6.124], [1.749, 6.162, 6.473], [7.219, 9.412, 7.003], [8.988, 1.961, 8.074], [2.358, 10.419, 11.694], [9.73, 10.482, 12.521], [2.459, 2.173, 5.423], [8.832, 9.543, 7.104], [5.469, 5.212, 13.337], [7.37, 9.48, 12.032], [10.172, 6.189, 11.279], [9.368, 8.494, 10.605], [9.32, 8.074, 6.707], [2.61, 7.685, 8.793], [4.846, 8.746, 6.464], [6.202, 2.205, 7.723], [6.778, 5.261, 6.925], [9.49, 6.427, 12.835], [9.443, 6.507, 7.079], [0.726, 0.706, 9.546], [4.903, 10.124, 12.7], [1.699, 2.822, 7.915], [9.465, 6.393, 8.71], [7.808, 2.2, 5.673], [6.291, 9.425, 13.272], [5.88, 6.714, 11.119], [3.26, 8.761, 6.24], [4.005, 8.615, 10.851], [5.09, 1.649, 5.408], [9.194, 1.832, 6.449], [2.9, 1.852, 10.112], [8.958, 9.142, 12.043], [9.324, 9.931, 8.602], [7.911, 5.952, 12.568], [3.969, 6.852, 9.106], [2.619, 8.9, 7.718], [6.53, 4.688, 8.424], [0.675, 1.993, 11.771], [2.569, 2.536, 15.337], [3.077, 2.262, 8.551], [6.088, 8.315, 7.37], [6.265, 6.781, 6.88], [10.292, 7.273, 10.035], [2.228, 1.071, 14.742], [3.602, 1.123, 5.893], [8.662, 2.569, 12.791], [8.343, 5.433, 6.58], [1.749, 6.509, 8.081], [1.384, 3.618, 15.136], [10.303, 5.703, 13.946], [5.746, 3.326, 8.801], [9.654, 0.89, 9.173], [5.037, 7.62, 10.098], [5.972, 8.356, 9.003], [3.092, 10.142, 5.39], [4.138, 3.494, 8.651], [3.398, 9.513, 16.819], [0.301, 7.878, 22.586], [0.35, 9.629, 24.541], [9.084, 1.207, 19.576], [1.716, 9.628, 23.066], [1.483, 0.69, 18.794], [7.84, 2.533, 17.003], [6.964, 2.621, 23.085], [0.539, 7.858, 20.433], [5.553, 0.876, 22.596], [7.718, 2.589, 19.015], [6.678, 2.619, 20.93], [9.556, 4.372, 24.177], [4.047, 2.622, 20.713], [8.408, 9.625, 24.606], [0.305, 4.578, 20.31], [1.455, 4.604, 18.72], [8.076, 4.371, 22.798], [3.977, 4.24, 18.8], [6.964, 6.122, 23.084], [3.151, 9.626, 24.601], [8.41, 6.125, 24.606], [1.715, 2.627, 23.064], [6.744, 9.675, 20.983], [5.423, 7.851, 20.442], [4.362, 7.873, 18.663], [6.53, 4.319, 18.964], [6.968, 9.623, 23.08], [1.568, 9.62, 20.971], [4.252, 9.569, 20.511], [5.594, 2.621, 24.557], [5.549, 4.37, 22.598], [1.714, 6.128, 23.066], [2.83, 7.878, 22.782], [9.691, 6.444, 19.876], [8.079, 7.873, 22.793], [9.554, 7.874, 24.176], [5.199, 4.341, 20.509], [7.035, 7.906, 19.114], [5.55, 7.867, 22.598], [8.409, 2.621, 24.61], [9.556, 0.874, 24.175], [5.595, 6.119, 24.557], [3.048, 9.612, 18.738], [0.299, 4.376, 22.585], [5.23, 0.894, 20.498], [8.045, 9.7, 17.291], [1.747, 7.854, 18.831], [0.352, 2.627, 24.542], [2.746, 2.56, 18.934], [9.695, 9.342, 20.091], [4.297, 4.375, 24.178], [5.594, 9.623, 24.547], [3.076, 6.145, 18.595], [1.501, 6.108, 20.994], [2.833, 0.875, 22.78], [9.11, 4.073, 19.322], [4.298, 7.874, 24.178], [4.208, 6.145, 20.449], [6.726, 6.06, 20.937], [0.333, 0.682, 20.389], [2.829, 4.38, 22.782], [0.35, 6.125, 24.543], [7.93, 9.819, 19.259], [0.304, 0.881, 22.584], [4.299, 0.874, 24.177], [2.924, 2.549, 16.952], [1.178, 2.643, 20.671], [8.081, 0.874, 22.79], [7.867, 5.945, 19.093], [3.152, 2.626, 24.593], [3.152, 6.128, 24.598], [3.99, 0.96, 18.858], [6.729, 10.2, 14.585], [2.692, 5.663, 14.257], [7.738, 5.987, 17.164], [5.584, 2.496, 12.79], [6.569, 0.854, 18.971], [5.363, 4.062, 16.585], [9.759, 4.399, 16.153], [8.54, 0.66, 15.806], [2.947, 8.447, 13.403], [3.908, 3.144, 14.581], [9.369, 8.028, 13.135], [5.888, 8.172, 16.578], [1.819, 9.561, 15.302], [8.456, 4.148, 10.434], [3.607, 6.049, 16.719]]}, "structure_after_r2SCAN": {"cell_angstrom": [10.5, 10.5, 30.0], "elements": "O Si Si O O Si Si O O Si O O O O O O Si Si O O O O O Si O O O O O Si O O Si Si Si O O O O O Si O Si O O Si O Si O O O O O O Si Si Si O Si O Si O O O O O Si Si Si O O O O O O O Hf O O Hf Hf O Hf O Hf O O Hf O O O Hf O O Hf O Hf O O Hf O O O O Hf O O O Hf Hf O O O Hf O Hf O Hf O O O Hf O Hf O Hf O O O Hf O O Hf O O Hf O Hf O O O Hf O O O O Ba O Ba O Ba Ba Pb O O O Ba Pb Ba O", "tags": "0111011010010010000011001111000001011000110100110100011000110100110110001221211212112121121222211112112222122112222121112112211212111221221121221111111111111111", "positions_angstrom": [[3.617, 1.126, 7.524], [1.666, 1.05, 10.811], [9.632, 1.504, 12.064], [8.947, 1.413, 10.52], [2.63, 7.328, 5.697], [6.308, 6.284, 12.629], [3.428, 9.288, 12.187], [6.095, 4.151, 5.934], [6.109, 7.711, 13.444], [1.507, 3.139, 6.32], [9.418, 0.23, 6.151], [1.321, 7.889, 9.878], [2.141, 4.634, 6.081], [0.182, 6.115, 6.143], [6.212, 2.994, 10.278], [10.441, 2.784, 5.988], [6.279, 2.517, 6.124], [1.749, 6.162, 6.473], [7.219, 9.412, 7.003], [8.988, 1.961, 8.074], [2.322, 10.327, 11.587], [9.719, 10.426, 12.459], [2.459, 2.173, 5.423], [8.832, 9.543, 7.104], [5.526, 5.084, 13.274], [7.344, 9.418, 11.939], [10.2, 6.166, 11.247], [9.353, 8.457, 10.565], [9.32, 8.074, 6.707], [2.61, 7.685, 8.793], [4.846, 8.746, 6.464], [6.202, 2.205, 7.723], [6.778, 5.261, 6.925], [9.494, 6.381, 12.797], [9.443, 6.507, 7.079], [0.726, 0.723, 9.501], [4.853, 10.012, 12.641], [1.699, 2.822, 7.915], [9.465, 6.393, 8.71], [7.808, 2.2, 5.673], [6.257, 9.336, 13.175], [5.86, 6.639, 11.061], [3.26, 8.761, 6.24], [3.982, 8.602, 10.776], [5.09, 1.649, 5.408], [9.194, 1.832, 6.449], [2.897, 1.84, 10.1], [8.933, 9.089, 12.002], [9.324, 9.931, 8.602], [7.924, 5.911, 12.464], [3.969, 6.852, 9.106], [2.619, 8.9, 7.718], [6.53, 4.688, 8.424], [0.691, 1.956, 11.751], [2.583, 2.127, 14.982], [3.077, 2.262, 8.551], [6.088, 8.315, 7.37], [6.265, 6.781, 6.88], [10.302, 7.258, 10.024], [2.362, 0.65, 14.359], [3.602, 1.123, 5.893], [8.702, 2.53, 12.805], [8.343, 5.433, 6.58], [1.749, 6.509, 8.081], [1.354, 3.16, 14.779], [10.301, 5.585, 13.858], [5.746, 3.326, 8.801], [9.649, 0.889, 9.174], [5.037, 7.603, 10.085], [5.972, 8.356, 9.003], [3.092, 10.142, 5.39], [4.138, 3.494, 8.651], [3.395, 9.002, 16.517], [0.375, 7.319, 22.18], [0.424, 9.07, 24.134], [9.152, 0.654, 19.122], [1.79, 9.068, 22.66], [1.505, 0.151, 18.382], [7.849, 2.035, 16.624], [7.038, 2.062, 22.678], [0.565, 7.299, 20.039], [5.627, 0.317, 22.19], [7.762, 2.041, 18.633], [6.748, 2.062, 20.528], [9.63, 3.813, 23.77], [4.105, 2.075, 20.34], [8.482, 9.066, 24.2], [0.35, 4.027, 19.906], [1.48, 4.067, 18.314], [8.15, 3.812, 22.391], [4.015, 3.701, 18.438], [7.038, 5.563, 22.678], [3.225, 9.067, 24.194], [8.484, 5.566, 24.2], [1.789, 2.068, 22.657], [6.819, 9.12, 20.581], [5.494, 7.312, 20.068], [4.372, 7.35, 18.345], [6.577, 3.768, 18.582], [7.042, 9.064, 22.674], [1.649, 9.063, 20.526], [4.32, 9.033, 20.172], [5.668, 2.062, 24.15], [5.623, 3.811, 22.192], [1.788, 5.569, 22.66], [2.904, 7.319, 22.376], [9.733, 5.885, 19.482], [8.153, 7.314, 22.386], [9.628, 7.315, 23.77], [5.253, 3.788, 20.128], [7.081, 7.361, 18.72], [5.624, 7.308, 22.191], [8.483, 2.062, 24.203], [9.63, 0.315, 23.769], [5.669, 5.56, 24.15], [3.057, 9.061, 18.456], [0.373, 3.817, 22.178], [5.292, 0.348, 20.11], [8.125, 9.129, 16.902], [1.753, 7.294, 18.431], [0.426, 2.068, 24.135], [2.794, 2.017, 18.568], [9.747, 8.804, 19.722], [4.371, 3.816, 23.772], [5.668, 9.064, 24.141], [3.097, 5.605, 18.291], [1.57, 5.553, 20.566], [2.907, 0.316, 22.374], [9.159, 3.53, 18.898], [4.372, 7.315, 23.772], [4.282, 5.596, 20.089], [6.801, 5.509, 20.535], [0.376, 0.129, 19.985], [2.903, 3.82, 22.376], [0.424, 5.566, 24.136], [7.994, 9.275, 18.861], [0.378, 0.322, 22.178], [4.373, 0.315, 23.77], [2.953, 2.066, 16.579], [1.241, 2.095, 20.255], [8.155, 0.314, 22.383], [7.903, 5.396, 18.709], [3.226, 2.067, 24.186], [3.226, 5.569, 24.191], [4.014, 0.407, 18.502], [6.705, 10.161, 14.443], [2.644, 5.301, 14.058], [7.706, 5.442, 16.781], [5.719, 2.258, 12.713], [6.619, 0.297, 18.567], [5.433, 3.631, 16.238], [9.743, 3.916, 15.849], [8.663, 0.198, 15.553], [2.878, 8.259, 13.247], [3.875, 2.842, 14.227], [9.342, 7.978, 13.1], [5.857, 7.708, 16.285], [1.742, 9.247, 15.143], [8.481, 4.118, 10.451], [3.648, 5.564, 16.416]]}, "run_times": ["melt and quench of 2 cells with the learned potential PET-MAD, 64 runs (160 atoms): 2,989 to 5,808 s each on 4 vCPUs (AMD EPYC, Intel Xeon).", "r²SCAN relaxation, 128 runs (160 atoms): 133 to 1,210 s each on 16 vCPUs (AMD EPYC, Intel Xeon).", "HSE06 single point, 4 runs (160 atoms): 426 to 1,100 s each on 16 vCPUs (AMD EPYC, Intel Xeon)."]}